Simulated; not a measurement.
{"formula": "TlBiTe2", "space_group": "R-3m", "property": "an insulator's gap by GW with its levels iterated, and r²SCAN's screening held", "method": {"name": "evGW₀, starting from the crystal as relaxed in r²SCAN+rVV10", "program": "VASP 6.6.1; our DFT code", "as_run": ["evGW₀, by VASP on top of our DFT code's G₀W₀, on the structure that r²SCAN+rVV10 relaxed in our DFT code, without spin–orbit coupling or phonons. The levels in G are iterated, while the orbitals and the screening stay r²SCAN's."], "by_quantity": ["band gap, least direct gap: evGW₀"], "in_general": "The quasiparticle levels are put back into the Green's function until they reproduce themselves, while the orbitals and the screening stay r²SCAN's. That suits s and p semiconductors, and fails where r²SCAN's bands are poor. Spin–orbit coupling and phonons are left out. On nine simple solids it missed measured gaps, with phonons' effect removed, by 0.1 eV on average and 0.4 at worst. Our DFT code calculates the first step and VASP the further cycles. Our own scripts extrapolate the first step in plane waves and k-points, add the cycles' change, and interpolate onto denser bands."}, "notes": ["evGW₀, by VASP on top of our DFT code's G₀W₀, on the structure that r²SCAN+rVV10 relaxed in our DFT code, without spin–orbit coupling or phonons. The levels in G are iterated, while the orbitals and the screening stay r²SCAN's."], "caution": "Some of these results are doubtful; see the notes after them.", "values": {"band_gap_by_evGW₀_in_eV": 0.8, "least_direct_gap_by_evGW₀_in_eV": 0.8}, "structure": {"cell": {"a": 4.522, "c": 23.504}, "sites": [["Tl", "3a", 0, 0, 0], ["Bi", "3b", 0, 0, 0.5], ["Te", "6c", 0, 0, 0.242]], "relaxed_in": "r²SCAN+rVV10", "starting_structure": "a calculated one from the Materials Project"}, "notes_on_the_results": {"notes": ["Band gap by evGW₀: 0.80 eV, direct, at Γ. Other k-points, in another valley or along a flat band, lie so near an edge in energy that whether the gap is direct is too close to tell. Taken at face value, the valence band is 0.04 eV lower at a point near k = (0.13, 0, 1.15) than at Γ. Here k is in the reciprocal axes of the conventional cell.", "Between the two edge states r²SCAN gives a gap of 0.58 eV, one step of GW from it gives 0.78 and evGW₀ gives 0.80.", "One step keeps only the share Z of the correction, 0.77 at the top and 0.78 at the bottom, and iterating the levels restores part of the rest.", "Convergence: the first step is our DFT code's, extrapolated in its k-mesh and basis, with a remainder that is fitted to higher cutoffs in small cells. What the cycles add to it is VASP's, on 16 k-points with the screening cut off at 100 eV. The numerical error is about ±0.08 eV, its largest part from the first step's extrapolations.", "Spin–orbit coupling on Bi, Te and Tl can narrow the gap by tenths of an eV or more where their p or d states form a band edge, above all a degenerate one. It leaves r²SCAN with a least direct gap of 0.24 eV, too narrow to rule out an inversion of the bands, so its effect isn't estimated."], "on_the_method": {"caveats": ["Spin–orbit coupling on Bi, Te and Tl can narrow the gap by tenths of an eV or more where their p or d states form a band edge, above all a degenerate one. It leaves r²SCAN with a least direct gap of 0.24 eV, too narrow to rule out an inversion of the bands, so its effect isn't estimated.", "The numerical error is about ±0.08 eV, its largest part from the first step's extrapolations."], "uncertainty_of_the_calculation": {"band gap": "0.08 eV"}}}, "run_times": {"this_calculation": ["Our DFT code, G₀W₀@r²SCAN quasiparticle energies with their ground state, 5 runs (4 atoms): from 10 s (4 k-points, 345 bands, 100 eV screening cutoff) to 47 s (4 k-points, 1,359 bands, 260 eV screening cutoff) on 4 vCPUs (AMD EPYC), summing to 1.9 min.", "Our DFT code, G₀W₀@r²SCAN quasiparticle energies with their ground state (4 atoms, 108 k-points, 345 bands, 100 eV screening cutoff): 10 s on 16 vCPUs (AMD EPYC).", "Our DFT code, r²SCAN+rVV10 single point with band energies (4 atoms, 196 k-points, bands at 21 k-points): 9 s on 4 vCPUs (AMD EPYC).", "Our DFT code, r²SCAN single point, 2 runs (4 atoms): 7 s (64 k-points) and 10 s (256 k-points) on 4 vCPUs (AMD EPYC).", "Our DFT code, r²SCAN single point with band energies, 5 runs (4 atoms): from 5 s (196 k-points, bands at 11 k-points) to 15 s (196 k-points, bands at 98 k-points) on 4 vCPUs (AMD EPYC), summing to 37 s.", "Our DFT code, r²SCAN+SOC single point with band energies (4 atoms, 108 k-points, with a search for the band edges over many further k-points): 28 s on 16 vCPUs (AMD EPYC).", "Our DFT code, r²SCAN+SOC single point with band energies (4 atoms, 108 k-points, bands at 7 k-points): 8 s on 4 vCPUs (AMD EPYC)."]}}